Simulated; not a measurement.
{"fragment": "CHC(O)CCHCO", "formula": "C5H2O2", "face": "Ir(100)", "about": "Part of a network of reactions for the thermal atomic layer deposition of Ir on itself. The slab was cut from the crystal at rev-vdW-DF2's lattice (a = 3.859 Å), and is 7.7 Å thick, with its lowest 60% of atoms held. In rev-vdW-DF2 its surface energy is 22% above that of the lowest face that was tried, (111). In rev-vdW-DF2's tests of this slab with Cl, CO and an adatom, a finer k-mesh than the energies' moved an energy of adsorption by up to 0.009 eV (0.5%), a wider cell (where the site was the same) by 0.02 eV (0.9%), and more held layers by 0.06 eV (3.3%), where the percentages are of those energies' mean size. This face is as it was cut. A real clean Ir(100) takes on a denser, nearly hexagonal top layer, which many adsorbates undo, and which wasn't calculated.", "method": "Plane-wave PAW DFT. rev-vdW-DF2 made the structures and vibrations, from starts that learned potentials proposed, and r²SCAN+rVV10, optB88-vdW and RPBE are single points on those structures. optB88-vdW is close kin to rev-vdW-DF2, so their agreement shows little, and RPBE has no dispersion, so it binds large fragments too weakly. A star marks what is adsorbed. Each fragment is alone in its cell on a clean face, where a film that grows is crowded and rough. Energies are electronic, with no zero-point energy unless they say so. The slab is Ir80, with its lowest 48 atoms held, in a cell of 1.19 nm² by 25 Å, with a dipole correction. Its k-mesh is 2×2 shifted for structures and 3×3 shifted for energies, which are extrapolated from a Gaussian smearing of 0.2 eV. Each energy had a search for lower electronic states. rev-vdW-DF2's also tested for a magnet, and the other methods have spin only where it found one. Free molecules and solids were relaxed in rev-vdW-DF2 too, in cells and meshes of their own, and each method has one cutoff for them and the slab. Atoms count as bonded within 1.22 times the sum of their covalent radii plus 0.1 Å, and hollows of different stacking aren't told apart. Wavenumbers are with the slab held still, so by the reduced mass the stretch of a bond to one of its atoms is too low, by up to about half where that atom is much the lighter.", "search": "The learned potential PET-MAD relaxed 112 starts, which were made by docking it at random sites. It then tried 96 changes to the lowest. Another learned potential relaxed 144 more starts. DFT relaxed 5 of the proposed structures.", "known_errors": ["Against 9 binding energies of H, O and small molecules on Ru, Rh and Ir, derived from measurements, the mean absolute error was 0.33 eV (29% of the mean size) in rev-vdW-DF2, 0.49 (43%) in r²SCAN+rVV10, 0.33 (29%) in optB88-vdW and 0.29 (25%) in RPBE. In rev-vdW-DF2, all of them were too strong. RPBE's error is mostly that of NH₃ and two alkanes, which it binds too weakly or not at all. In rev-vdW-DF2, 7 differences between them of over 0.2 eV (0.61 on average) were 25% off, and 100% had the right sign. So rev-vdW-DF2 missed our pass mark (0.2 eV and 25%, with differences under 50% off and 85% right in sign). Trends between faces are barely tested. No measured case had a halogen, a precursor or a large ligand, or was on Mo or a compound.", "A random 75 early fragments were searched again, about three times as hard and from another seed. In rev-vdW-DF2 that found a state over 0.1 eV lower (3% of a mean formation energy) in 6 of them, by at most 0.8 eV. The larger ones among them had had about 50 to 65 starts on PET-MAD, where later ones have 112."], "first_starts_that_became_something_else_on_PET-MAD": {"cyclo[C(O)CCHC(O)CH]*": 7, "CC(O)CCHCO* + H*": 6, "cyclo[C(CH)CCHC(O)O]*": 4, "CHC(O)CCCO* + H*": 2, "others": 8}, "formation_energy_eV": {"reaction": "5 CH4(g) + 2 H2O(g) → CHC(O)CCHCO* + 11 H2(g)", "rev-vdW-DF2": 5.23, "r²SCAN+rVV10": 5.84, "optB88-vdW": 5.24, "RPBE": 7.25, "range": "2.02 eV, 34% of their mean size (0.61 eV without RPBE)", "signs": "agree"}, "in_rev-vdW-DF2": {"bonded": "C to 2 Ir (×3); C to 1 Ir", "bonds_to_the_slab_Å": {"C1–Ir(s)": [2.08, 2.09], "C5–Ir(s)": [2.03, 2.08], "C6–Ir(s)": [2.36], "C8–Ir(s)": [2.1, 2.36]}, "own_bonds_Å": {"C1–H2": 1.1, "C1–C3": 1.5, "C3–O4": 1.22, "C3–C5": 1.51, "C5–C6": 1.44, "C6–H7": 1.1, "C6–C8": 1.51, "C8–O9": 1.22}, "bader_charge_e": -0.74, "bader_charges_e": {"C1": -0.28, "H2": 0.08, "C3": 0.99, "O4": -1.04, "C5": -0.25, "C6": -0.1, "H7": 0.11, "C8": 0.76, "O9": -1.01}, "work_function_eV": {"clean": 5.81, "with_it": 6.24}, "d_band_centre_of_the_bonded_atoms_when_clean_eV": -2.02, "largest_move_of_a_slab_atom_Å": 0.11, "wavenumbers_cm-1": "62 90 130 187 243 295 333 345 358 416 472 530 622 677 687 825 835 883 956 1045 1140 1153 1263 1572 1639 2994 3043", "poses_and_their_eV_above_it_on_the_structures_mesh": [["C to 2 Ir (×3); C to 1 Ir", 0.0], ["C to 2 Ir (×2); C to 1 Ir (×2)", 0.03], ["C to 2 Ir (×3); C to 1 Ir; O to 1 Ir", 0.03], ["C to 2 Ir (×3); C to 1 Ir; O to 1 Ir", 0.22], ["C to 2 Ir (×3); C to 1 Ir; O to 1 Ir", 0.28]], "structure_Å": "C1 0.00 0.00 1.64; H2 -0.01 -0.85 2.34; C3 -0.07 1.30 2.39; O4 -0.21 1.35 3.60; C5 0.03 2.55 1.54; C6 -0.61 3.77 1.95; H7 -1.29 3.76 2.81; C8 0.14 5.07 1.77; O9 0.25 5.90 2.66; Ir(s) -1.37 -0.14 0.07; Ir(s) 1.34 -0.14 0.06; Ir(s) -1.46 2.61 0.09; Ir(s) 1.41 2.59 0.05; Ir(s) -1.41 5.36 0.03; Ir(s) 1.32 5.31 0.05"}, "run_times": ["a search for a fragment's poses with the learned potential PET-MAD (89 atoms): 1,129 s on 16 vCPUs (Intel Xeon).", "relaxations with a learned potential, and not DFT (89 atoms): 46 s on one shared H100.", "rev-vdW-DF2 relaxation of a slab, 6 runs (80 to 89 atoms): 58 to 313 s each on 16 vCPUs (AMD EPYC, Intel Xeon).", "rev-vdW-DF2 single point on a slab, with a search for lower electronic states, 4 runs (80 to 89 atoms): 29 to 1,769 s each on 16 vCPUs (AMD EPYC, Intel Xeon).", "r²SCAN+rVV10 single point on a slab, with a search for lower electronic states, 2 runs (80 to 89 atoms): 149 to 193 s each on 16 vCPUs (AMD EPYC).", "optB88-vdW single point on a slab, with a search for lower electronic states, 2 runs (80 to 89 atoms): 49 to 97 s each on 16 vCPUs (AMD EPYC, Intel Xeon).", "RPBE single point on a slab, with a search for lower electronic states, 2 runs (80 to 89 atoms): 55 to 56 s each on 16 vCPUs (AMD EPYC).", "rev-vdW-DF2 force constants of an adsorbate by finite differences in the DFT code, 2 runs (89 atoms): 538 to 1,870 s each on 16 vCPUs (AMD EPYC, Intel Xeon)."]}